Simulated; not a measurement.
{"formula": "YCr4Cm3O12", "space_group": "Pm", "property": "refractive index and optical absorption", "method": {"name": "r²SCAN+U by independent particles, moved to HSE06's gap, without excitons, local fields, phonons or spin–orbit coupling", "program": "dft", "known_error": "We have no test on magnets, and in our tests on 54 other crystals with direct gaps over 1.2 eV, it missed the refractive index measured below the gap by 3% on average."}, "notes": ["Spin–orbit coupling, which is left out, narrows the band gap by an estimated 0.16 eV, and may move the onsets by as much.", "The onsets share the error of HSE06's gap. We have no test on such magnets, and in our tests on four magnetic dioxides of actinides HSE06 missed the measured gap by 0.3 eV on average.", "The remaining notes are on the crystal's structure and ground state.", "Nearly all the compounds of Cm from which the hull is built are copies of like elements' compounds, so a missing competing phase is likelier than usual.", "In our tests on oxides, the gap in r²SCAN with a U missed measured ones by 0.5 eV on average, and was about as often too wide as too narrow.", "With spin–orbit coupling a gap in r²SCAN+U is usually too narrow, so it needn't be nearer the real one than the gap without.", "r²SCAN+U can choose the wrong magnetic order, or give one to a crystal that really has none."], "caution": "The crystal's structure or ground state is in some doubt; see the notes after the results.", "values": {"refractive_index_at_long_wavelengths": 2.19, "electronic_permittivity": 4.8, "refractive_index_at_589_nm": 2.24, "refractive_index_at_589_nm_by_polarisation": {"at 3° from b": 2.23, "along a": 2.24, "nearly perpendicular to the ab plane": 2.25}, "birefringence_at_long_wavelengths": 0.024, "birefringence_at_589_nm": 0.026, "abbe_number": 34, "onset_of_direct_absorption_at_1_per_μm_eV": 4.55, "onset_above_band_gap_eV": 0.24, "onset_of_direct_absorption_at_10_per_μm_eV": 5.08, "direct_absorption_at_589_nm_per_μm": 0, "efficiency_of_an_ideal_solar_cell_0.5_μm_thick_by_direct_absorption_percent": 0.0}, "structure": {"cell": {"a": 5.352, "b": 7.658, "c": 5.541, "beta": 89.94}, "sites": [["Y", "1a", 0.0017, 0, 0.0016], ["Cr", "2c", 0.0176, 0.2482, 0.5625], ["Cr", "2c", 0.5166, 0.2478, 0.0632], ["Cm", "1a", 0.53, 0, 0.5078], ["Cm", "1b", 0.0302, 0.5, 0.1163], ["Cm", "1b", 0.503, 0.5, 0.6188], ["O", "1a", 0.106, 0, 0.5974], ["O", "1a", 0.4139, 0, 0.0865], ["O", "1b", 0.6049, 0.5, 0.0413], ["O", "1b", 0.9283, 0.5, 0.5382], ["O", "2c", 0.2198, 0.2949, 0.8575], ["O", "2c", 0.3159, 0.2954, 0.359], ["O", "2c", 0.7237, 0.2001, 0.7721], ["O", "2c", 0.8187, 0.1968, 0.2636]], "relaxed_in": "r²SCAN+U (U = 1 eV on Cr)", "starting_structure": "a guess, made by putting other elements into another crystal's structure, with its cell estimated from like compounds, by learned potentials and a fit to DFT's volumes"}, "ground_state": {"method": "r²SCAN+U", "program": "dft", "energy_above_hull_meV_per_atom": 2, "magnetic_order": "ferrimagnetic", "kind_of_order_is_decided_in_this_method": false}, "notes_on_the_results": {"notes": ["Every transition is moved up by 1.50 eV, which makes the least direct gap 4.37 eV, as in HSE06. The band gap in HSE06 is 4.30 eV, and without a phonon or the flip of a spin nothing is absorbed between the two.", "The transition across r²SCAN+U's least direct gap, at Γ, is weak: its Kane energy 2|p|²/m is 0.01 eV, as a mean over polarisations. That is summed over the 2 transitions within about 0.03 eV of the lowest. The first transition at that point whose mean Kane energy is 1 eV or more lies 1.43 eV higher.", "The polarisations' onsets lie close together: their spread, from where one reaches 1 per μm to where all do, is 0.07 eV.", "Up to 11 eV, the mean ε₂, smoothed by 0.1 eV, has peaks of 4.4 at 6.4 eV and 6.8 at 9.0 eV.", "In a magnet one shift for all transitions is crude, and those within an ion's own shell, which colour many such crystals, are missing. Its magnetic order, with its orbitals, has less symmetry than the given structure, and so adds to any difference between polarisations. Domains, or warmth, would average that part out. If p, d or f levels of Cm form a band edge, spin–orbit coupling mixes them, which can brighten a weak or forbidden transition, though not one that parity forbids. r²SCAN+U misplaces the f levels of Cm, so the transitions from or to them are unreliable.", "The remaining notes are on the crystal's structure and ground state.", "The magnetic order is undecided, since the lowest states are too close to rank with confidence.", "The gap depends on the order: in r²SCAN+U and on the same k-points, another state, with opposed spins and no net moment, has a gap that is 0.13 eV narrower."]}, "run_times": {"this_property": ["HSE06 single point with band energies (20 atoms, 32 k-points, bands at 4 k-points, spin-polarised): 7.6 min on 16 vCPUs (Intel Xeon).", "r²SCAN+U single point with independent-particle optics, 2 runs (20 atoms, 192 k-points, spin-polarised): 7.0 min (1 k-point for the optics, 91 empty bands) and 39 min (114 empty bands, k·p interpolation between the k-points) on 16 vCPUs (Intel Xeon).", "Together these used 14 vCPU-hours."]}}